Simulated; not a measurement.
{"formula": "CoPd4Pt3", "space_group": "C2/m", "property": "Bader charges", "method": {"name": "r²SCAN, with Bader's analysis of the density", "program": "our DFT code", "known_error": "In our tests on over 100 crystals, our DFT code's and VASP's mean charges of an element differed by 0.01 e in the median, and by about 0.3 e at most, in perchlorates, where our DFT code's match a calculation with all the electrons."}, "notes": ["Sites are numbered by element in the order of the structure's list, and are given only where an element's atoms differ by 0.05 e or more.", "A Bader charge is not an oxidation state: in a salt it's usually smaller, and in an alloy it also counts how the atoms share the space.", "Our own script averages the atoms' charges, and gives any maximum of the density on a bond between two like atoms of a non-metal or metalloid to those atoms.", "Electrons between the atoms, as in an electride, count as an atom's unless the density has a maximum there.", "The values leave out spin–orbit coupling.", "The remaining notes are on the crystal's structure and ground state.", "r²SCAN puts the magnetic metals Cr, Fe and Co too low in energy beside many of their compounds, so one that has been made can seem unstable, most of all where that element is among its competing phases.", "r²SCAN can give a metal moments that are too large, or that the real one lacks, and can choose the wrong order."], "structure": {"cell": {"a": 18.803, "b": 2.745, "c": 4.727, "beta": 104.71}, "sites": [["Co", "2a", 0, 0, 0], ["Pd", "4i", 0.1215, 0, 0.7861], ["Pd", "4i", 0.3804, 0, 0.7192], ["Pt", "2d", 0, 0.5, 0.5], ["Pt", "4i", 0.2493, 0, 0.2497]], "relaxed_in": "r²SCAN", "starting_structure": "a calculated one from the Alexandria database"}, "values": {"mean_charges_e": {"Co": 0.63, "Pd": 0.0, "Pt": -0.22}, "charges_of_unlike_sites_e": {"Pd1": 0.04, "Pd2": -0.03, "Pt1": -0.37, "Pt2": -0.14}, "mean_basin_volumes_Å3": {"Co": 10.7, "Pd": 14.5, "Pt": 16.5}}, "ground_state": {"method": "r²SCAN", "program": "our DFT code", "energy_above_hull_meV_per_atom": 48, "magnetic_order": "ferromagnetic"}, "run_times": {"this_property": ["Our DFT code, r²SCAN single point with Bader charges (8 atoms, 784 k-points, spin-polarised): 61 s on 16 vCPUs (Intel Xeon)."]}}